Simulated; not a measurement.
{"formula": "Ce3AlN", "space_group": "Pm-3m", "property": "optical response and colour of a metal", "method": {"name": "r²SCAN", "program": "dft", "known_error": "In our tests on 21 metals, its reflectance near 633 nm missed the measured one by 4 percentage points in the median, but by 19 to 28 in copper, TiN and AuAl₂, and in an earlier test by 38 in VN."}, "notes": ["The spectrum is that of independent particles, without local fields or spin–orbit coupling. The free electrons' damping isn't calculated, but taken as 0.1 eV. The transitions between bands are smeared by 0.1 eV, and their lifetimes, which would smooth peaks and dips, are left out.", "A reflectance is a flat surface's at normal incidence, and the colour is that of its mirror reflection in daylight. They and ε are means over polarisations. The film is free-standing and has that mean ε, and the sunlight is AM1.5G. The sphere is far smaller than the wavelength, and a value for a range is a mean over photon energy. The dip is the lowest clear local minimum from 390 to 750 nm, and its place is only rough.", "These are the figures of the magnetic order that is given, and can change much with that order. The plasma energy and colour can be far off if the moments are false. Correlation, which makes the electrons of a narrow f band heavier, is left out, so the real plasma energies are probably lower. r²SCAN misplaces the f levels of Ce, so the transitions from or to them are unreliable.", "The lowest plasmon is taken as the first energy at which ε₁ rises through zero with an ε₂ under 2, or under 5 if that zero is sharp. The strongest peak of energy loss can lie far higher. Over 8 eV ε₁ often grazes zero, so the plasmon can be many eV wide, and another zero could have counted. Its energy hasn't been tested against measurement.", "The remaining notes are on the crystal's structure and ground state.", "r²SCAN leaves the 4f electron of trivalent Ce at the Fermi level, which can make an insulator a metal. A partly filled 4f shell has several states in r²SCAN, and a calculation can end in one that is up to 0.1 eV per atom above the lowest.", "r²SCAN can give a metal moments that are too large, or that the real one lacks, and can choose the wrong order."], "caution": "The crystal's structure or ground state is in some doubt; see the notes after the results.", "values": {"unscreened_plasma_energy_of_free_electrons_eV": 2.54, "lowest_plasmon_eV": 12.24, "interband_onset_eV": null, "reflectance_percent": {"450 nm": 40, "550 nm": 56, "633 nm": 59, "650 nm": 59}, "permittivity_at_633_nm": {"ε1": -5.7, "ε2": 18}, "dip_in_reflectance": {"wavelength_nm": 420, "reflectance_percent": 36}, "interband_ε2": {"0.5 eV": 19, "0.75 eV": 40, "1 eV": 48, "1.25 eV": 45, "1.5 eV": 26, "2 eV": 17, "3 eV": 8.8, "5 eV": 8.3}, "plasmonic_quality_−ε1/ε2_at_633_nm": 0.32, "colour_CIELAB": {"L*": 79, "a*": -1, "b*": 15, "C*": 15}, "sunlight_absorbed_by_an_opaque_piece_percent": 43, "daylight_through_a_10_nm_film_percent": 32, "absorption_of_a_small_sphere_in_water_um2_per_um3": {"400 to 700 nm": 22, "700 to 1350 nm": 4.4}, "mean_interband_ε2_from_800_to_2500_nm": 39}, "structure": {"cell": {"a": 4.912}, "sites": [["Ce", "3c", 0, 0.5, 0.5], ["Al", "1a", 0, 0, 0], ["N", "1b", 0.5, 0.5, 0.5]], "relaxed_in": "r²SCAN", "starting_structure": "a calculated one from the Materials Project"}, "ground_state": {"method": "r²SCAN", "program": "dft", "energy_above_hull_meV_per_atom": 0, "magnetic_order": "ferromagnetic", "kind_of_order_is_decided_in_this_method": false}, "notes_on_the_results": {"notes": ["The mean ε₁ first rises through zero at 0.36 eV, but with an ε₂ of 20 that is too damped to count as a plasmon. The lowest zero that is sharp, or has little loss, is the plasmon at 12.24 eV.", "Up to 8 eV, the mean ε₂ of the transitions between bands has local peaks of 48 at 1.0 eV, 11 at 3.6 eV and 9.4 at 5.2 eV. It is already over 1 at 0.3 eV, the lowest energy that is looked at, so no onset is given. A clear window, in which it stays under 1 just above the plasmon, is looked for only where the plasmon lies under 5 eV.", "Between 0.5 and 5 eV, a small sphere of it in water absorbs with its most prominent peak at 3.96 eV, where its cross-section for each volume is 54 μm² per μm³ and ε is −1.2 + 7.1i. The sphere's plasmon needs ε₁ near −3.5 and a small ε₂.", "The remaining notes are on the crystal's structure and ground state.", "The magnetic order is undecided, since the lowest states are too close to rank with confidence."]}, "run_times": {"this_property": ["r²SCAN single point with independent-particle optics (5 atoms, 686 k-points, 70 empty bands, spin-polarised): 2.6 min on 4 vCPUs (AMD EPYC)."]}}